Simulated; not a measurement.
{"formula": "LaRhPdIn", "space_group": "P-3m1", "property": "electric field gradients and quadrupole couplings", "method": {"name": "r²SCAN", "program": "our DFT code", "known_error": "In our tests on 74 crystals, 83 quadrupole couplings of various elements lay typically 10% from the measured ones, and within 25% four times in five, though small ones can be far off."}, "notes": ["The gradients are for atoms at rest. Vzz is the tensor's principal value of largest size. A coupling is the size of eQVzz/h, for the isotope's tabulated quadrupole moment Q (Stone, IAEA, INDC(NDS)-0833, 2021). A site's number counts its element's sites in the structure's order.", "Spin–orbit coupling is left out, which can move the gradients at and beside In. In our tests it moved some heavy elements' by next to nothing, and Bi's in Bi₂Se₃ by over half.", "The gradient at Pd is what is left of large parts that cancel. In our repeats of gradients over 0.3 × 10²¹ V/m² that passed our other checks, our DFT code's and VASP's sizes differed by over a quarter at 3 of 36 sites of Pd and 12 of 55 of Pt."], "caution": "Some of these results are doubtful; see the notes after them.", "values": {"sites": {"La": {"Vzz_1e21_V_per_m2": -8.39, "asymmetry": 0.0, "isotope": "139La", "quadrupole_coupling_size_MHz": 41.8, "highest_NQR_line_MHz": 8.96}, "Rh": {"Vzz_1e21_V_per_m2": 4.32, "asymmetry": 0.0}, "Pd": {"Vzz_1e21_V_per_m2": 3.69, "asymmetry": 0.0, "isotope": "105Pd", "quadrupole_coupling_size_MHz": 58.8, "highest_NQR_line_MHz": 17.7}, "In1": {"Vzz_1e21_V_per_m2": 14.2, "asymmetry": 0.0, "Vzz_axis": "along c", "isotope": "115In", "quadrupole_coupling_size_MHz": 265, "highest_NQR_line_MHz": 44.2}, "In2": {"Vzz_1e21_V_per_m2": 21.0, "asymmetry": 0.0, "Vzz_axis": "along c", "isotope": "115In", "quadrupole_coupling_size_MHz": 393, "highest_NQR_line_MHz": 65.5}}}, "structure": {"cell": {"a": 4.613, "c": 9.381}, "sites": [["La", "2d", "1/3", "2/3", 0.2379], ["Rh", "2d", "1/3", "2/3", 0.9264], ["Pd", "2d", "1/3", "2/3", 0.5725], ["In", "1a", 0, 0, 0], ["In", "1b", 0, 0, 0.5]], "relaxed_in": "r²SCAN", "starting_structure": "a calculated one from the Open Quantum Materials Database"}, "ground_state": {"method": "r²SCAN", "program": "our DFT code", "energy_above_hull_meV_per_atom": 30, "magnetic_order": "none"}, "notes_on_the_results": {"notes": ["By Löwdin's projections, In1's p orbital along the axis of Vzz holds 0.65 electrons, and the two across it 0.73 each on average; In2's p orbital along the axis of Vzz holds 0.55 electrons, and the two across it 0.79 each on average. These counts move charge from anions to cations, so they compare only between sites with like neighbours, and to about 0.03 electron. In our tests such counts followed large changes of a gradient, but not always those of about 10%.", "At La, Rh and Pd, a coarser mesh of k-points may change the gradient by up to a quarter, or by 0.04 × 10²¹ V/m² where it is small."]}, "run_times": {"this_property": ["Our DFT code, r²SCAN single point with electric field gradients, 2 runs (8 atoms): 14 s (1,344 k-points) and 19 s (2,916 k-points) on 16 vCPUs (AMD EPYC).", "Our DFT code, r²SCAN single point (8 atoms, 576 k-points): 24 s on 4 vCPUs (AMD EPYC).", "Together these used 10 vCPU-minutes."]}}